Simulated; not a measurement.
{"material": "amorphous SiO₂/largely crystalline HfO₂ with an oxide layer of Ca, at 3.6×10¹⁴ cations/cm²", "family": "thinner and thicker dipole layers between amorphous silica and largely crystalline hafnia", "design": {"dopant": "Ca", "codopant": null, "share": 50, "cations": 4}, "added_cations_1e14_per_cm2": {"Ca": 3.63}, "method": "Learned potentials made this structure. NEP89 quenched the two films, and PET-MAD relaxed them, and then, with every mass set to 25 u, melted the middle of the stack at 5000 K, held it at 3200 K for 4.5 ps, cooled it to 1400 K in 9 ps and then to 100 K, and relaxed it. r²SCAN at 500 eV (PAW, Γ point, dipole correction) then relaxed it for up to 12 steps, towards 0.12 eV/Å. Atoms tagged 0 stayed where the potentials put them, and those tagged 2 moved as one body. The undoped stacks' and crystalline oxides' values were calculated beforehand in the DFT code, with the same PAW files. A threshold shift is the vacuum step of a blank, which is the same stack with a layer of HfO₂, less this stack's. The blank's layer has as many cations as this one. What HSE06 adds to the blank is taken from a blank with eight. No cell was tested for whether bonds still join the silica to the hafnia.", "check_against_measurements": "At this dose the method failed its check. With La, Al and Y, mean shifts from the blank were 0.165 V off, where predicting no shift gives 0.166, though the three came out in the measured order. From the stack with no layer, which wasn't the check's zero, they were 0.05 V off. The measured values were interpolated or scaled from other doses, and the other elements and quantities are unchecked at this one. No measured shift was compared for Ca.", "limits": "There is no silicon channel, gate metal or fixed charge, and the layer was put at the interface by hand. The potentials have no explicit long-range electrostatics. PET-MAD's energies favour large dipoles more than r²SCAN's do, so it probably exaggerates differences between layers. The slab's free faces can set its gap. The melt's height is fixed by an assumed volume for each oxide, which the added thickness mostly repeats.", "note": "This is one small glass. Its step scatters from glass to glass by 0.6 to 1.2 V, depending on the layer, so only the mean of many is a prediction. A state's shares are as the DFT code divides it among the atoms, and another division would give other shares.", "zero_of_the_shifts": "The blank only adds HfO₂ to HfO₂, which should shift nothing, yet its vacuum step lies 0.21 ± 0.05 V from that of the stack with no layer, for an unknown cause. So the zero of these shifts is unsure by about that much, and those from the blank were mostly more negative than the measured ones.", "threshold_shift_of_all_cells_V": {"mean": -0.455, "standard_error": 0.08, "cells": 128, "mean_from_the_stack_with_no_layer": -0.241}, "r2SCAN": {"vacuum_step_hafnia_less_silica_eV": -0.508, "slab_gap_eV": 3.947, "highest_filled_state_shares": {"Si": 0.04, "O": 0.95, "Hf": 0.0, "Ca": 0.02}, "lowest_empty_state_shares": {"Si": 0.02, "O": 0.39, "Hf": 0.58, "Ca": 0.01}, "threshold_shift_V": -1.316, "largest_force_left_eV_per_angstrom": 0.406, "dopants": {"Ca": {"effective_coordination_number": 4.38, "oxygen_bond_angstrom": 2.313, "share_of_its_oxygens_on_Si": 0.88, "share_of_its_oxygens_on_Hf": 0.31}}, "Si_O_Si_bridges": 38, "oxygens_on_one_Si": 20, "O_O_bonds": 0}, "structure_from_the_learned_potentials": {"cell_angstrom": [10.5, 10.5, 28.0], "elements": "Si O Si O O O O O O Si O O Si O O O Si O O O Si O O O Si O O O O O Si O Si Si Si Si Si Si O O O O O Si Si O O O Si O O Si O Si Si O O Si O Si O O O O Si O O O O O Si O O Hf O O O O O O O O Hf Hf O Hf O O Hf O O O O O O O O O Hf Hf Hf Hf Hf Hf Hf O Hf O O O O O Hf Hf Hf Hf O O O Hf O O O Hf O O O Hf O O O O O Hf Hf O O O O Hf O Hf O O Ca O Ca O Ca O O Ca", "tags": "00101001100001000111111100000101000011100011011011010110011001000110111021122122111211212121211222121211122111121121221122221122221212211212122111111111", "positions_angstrom": [[4.132, 8.754, 6.092], [2.688, 8.373, 5.39], [2.698, 9.278, 17.413], [7.721, 10.191, 6.453], [9.701, 8.623, 14.152], [3.812, 10.216, 6.7], [1.936, 1.716, 6.21], [3.879, 3.374, 10.22], [3.092, 7.97, 16.565], [5.612, 3.394, 6.804], [0.353, 2.418, 8.3], [10.269, 0.332, 6.806], [8.254, 7.881, 8.628], [9.463, 2.936, 10.483], [8.756, 3.938, 8.063], [3.432, 5.638, 8.51], [9.342, 2.672, 8.894], [0.366, 4.202, 12.265], [0.606, 4.474, 14.994], [8.522, 4.952, 14.552], [4.562, 8.246, 11.06], [6.211, 4.707, 10.574], [10.484, 1.684, 12.787], [1.705, 6.112, 10.259], [0.407, 1.832, 6.762], [3.043, 1.366, 8.48], [9.001, 9.326, 8.61], [4.945, 4.82, 6.381], [0.233, 7.231, 5.712], [4.201, 7.491, 12.421], [9.237, 6.753, 6.15], [3.4, 8.073, 9.912], [8.638, 3.799, 6.436], [2.546, 6.866, 9.135], [3.883, 5.871, 6.955], [1.753, 7.31, 6.238], [1.002, 5.056, 13.53], [5.053, 4.926, 16.498], [3.457, 0.924, 10.995], [9.83, 2.774, 5.935], [2.514, 5.866, 6.06], [5.71, 3.415, 8.408], [9.138, 9.919, 16.266], [8.838, 8.541, 15.505], [7.04, 8.724, 6.234], [7.56, 6.366, 12.207], [1.545, 10.178, 16.726], [8.46, 1.379, 8.416], [5.523, 3.33, 9.981], [1.487, 2.483, 10.607], [4.424, 7.41, 6.98], [0.32, 8.084, 13.036], [5.634, 8.903, 5.43], [6.838, 6.248, 10.798], [0.198, 2.685, 11.599], [9.16, 6.843, 7.773], [8.917, 5.226, 5.722], [2.885, 2.026, 9.985], [8.066, 6.862, 9.879], [3.354, 1.25, 6.911], [6.888, 8.104, 7.756], [0.232, 6.454, 13.292], [7.098, 3.296, 6.139], [4.581, 2.198, 6.4], [8.854, 0.055, 7.566], [5.055, 1.398, 13.037], [1.668, 8.728, 13.614], [1.863, 7.658, 7.857], [5.262, 9.726, 11.286], [5.671, 7.243, 10.386], [4.976, 0.815, 11.54], [8.114, 7.74, 5.487], [9.136, 1.475, 22.555], [5.956, 2.868, 14.07], [8.921, 7.322, 16.659], [6.327, 1.472, 22.606], [9.137, 4.977, 22.553], [2.768, 3.014, 16.861], [1.397, 3.224, 20.794], [3.893, 8.473, 22.556], [5.196, 7.745, 18.354], [8.304, 3.019, 16.612], [8.962, 10.167, 18.335], [10.432, 10.222, 22.182], [6.785, 9.826, 17.473], [6.792, 7.83, 17.274], [3.888, 1.48, 22.551], [8.468, 5.045, 18.867], [7.765, 1.474, 21.083], [5.377, 1.819, 18.625], [3.928, 6.723, 20.597], [2.56, 1.642, 19.016], [9.143, 8.475, 22.556], [6.036, 6.13, 15.986], [5.316, 3.474, 15.852], [3.884, 4.977, 22.557], [6.326, 4.973, 22.607], [3.922, 3.23, 20.597], [9.768, 6.931, 18.536], [5.182, 6.724, 22.182], [7.11, 6.09, 14.139], [2.516, 4.975, 21.081], [9.285, 3.081, 14.98], [1.584, 4.694, 16.809], [3.48, 6.726, 18.301], [6.648, 3.224, 20.793], [10.434, 6.724, 22.178], [7.916, 8.195, 18.936], [0.302, 1.895, 15.623], [10.204, 1.237, 18.434], [3.961, 10.274, 17.473], [9.174, 3.223, 20.599], [1.302, 1.598, 17.373], [3.943, 3.12, 18.545], [7.764, 4.974, 21.082], [8.959, 3.099, 18.456], [9.176, 10.222, 20.598], [1.078, 4.974, 22.604], [10.357, 8.762, 18.669], [5.38, 10.442, 18.757], [1.077, 1.473, 22.61], [6.334, 8.475, 22.608], [6.651, 10.223, 20.79], [5.177, 3.224, 22.18], [2.571, 5.268, 13.45], [3.519, 5.55, 16.318], [6.652, 6.725, 20.796], [5.184, 10.222, 22.181], [1.401, 10.224, 20.794], [3.927, 10.221, 20.599], [7.773, 2.3, 13.96], [9.177, 6.725, 20.596], [5.126, 4.838, 18.105], [2.52, 8.475, 21.082], [2.513, 1.474, 21.083], [7.855, 1.37, 19.035], [2.693, 4.895, 18.926], [1.403, 6.726, 20.788], [10.352, 8.291, 11.554], [10.428, 3.223, 22.183], [5.772, 4.712, 13.428], [7.769, 8.474, 21.084], [1.084, 8.472, 22.605], [1.01, 6.376, 17.662], [0.575, 0.116, 14.406], [0.325, 3.582, 17.796], [3.224, 7.333, 14.415], [7.3, 8.119, 15.068], [10.105, 6.22, 10.96], [2.586, 8.503, 18.901], [5.93, 1.895, 10.649], [3.58, 5.397, 11.551]]}, "structure_after_r2SCAN": {"cell_angstrom": [10.5, 10.5, 28.0], "elements": "Si O Si O O O O O O Si O O Si O O O Si O O O Si O O O Si O O O O O Si O Si Si Si Si Si Si O O O O O Si Si O O O Si O O Si O Si Si O O Si O Si O O O O Si O O O O O Si O O Hf O O O O O O O O Hf Hf O Hf O O Hf O O O O O O O O O Hf Hf Hf Hf Hf Hf Hf O Hf O O O O O Hf Hf Hf Hf O O O Hf O O O Hf O O O Hf O O O O O Hf Hf O O O O Hf O Hf O O Ca O Ca O Ca O O Ca", "tags": "00101001100001000111111100000101000011100011011011010110011001000110111021122122111211212121211222121211122111121121221122221122221212211212122111111111", "positions_angstrom": [[4.132, 8.754, 6.092], [2.688, 8.373, 5.39], [1.798, 9.241, 17.352], [7.721, 10.191, 6.453], [8.934, 8.333, 14.046], [3.812, 10.216, 6.7], [1.936, 1.716, 6.21], [3.898, 3.346, 10.225], [2.188, 7.942, 16.487], [5.612, 3.394, 6.804], [0.353, 2.418, 8.3], [10.269, 0.332, 6.806], [8.254, 7.881, 8.628], [9.423, 2.933, 10.456], [8.756, 3.938, 8.063], [3.432, 5.638, 8.51], [9.342, 2.672, 8.894], [0.227, 3.934, 12.296], [-0.086, 4.495, 14.884], [7.52, 5.06, 14.809], [4.48, 8.155, 11.125], [6.288, 4.622, 10.524], [10.489, 1.221, 12.33], [1.664, 6.083, 10.219], [0.407, 1.832, 6.762], [3.043, 1.366, 8.48], [9.001, 9.326, 8.61], [4.945, 4.82, 6.381], [0.233, 7.231, 5.712], [4.152, 7.368, 12.513], [9.237, 6.753, 6.15], [3.297, 8.082, 9.989], [8.638, 3.799, 6.436], [2.546, 6.866, 9.135], [3.883, 5.871, 6.955], [1.753, 7.31, 6.238], [0.569, 4.979, 13.483], [3.976, 4.936, 16.282], [3.426, 0.895, 11.008], [9.83, 2.774, 5.935], [2.514, 5.866, 6.06], [5.71, 3.415, 8.408], [8.263, 9.809, 16.084], [7.972, 8.417, 15.34], [7.04, 8.724, 6.234], [7.196, 6.355, 12.253], [0.628, 10.131, 16.684], [8.46, 1.379, 8.416], [5.536, 3.272, 9.99], [1.506, 2.546, 10.554], [4.424, 7.41, 6.98], [-0.372, 7.883, 12.945], [5.634, 8.903, 5.43], [6.72, 6.2, 10.749], [0.161, 2.508, 11.495], [9.16, 6.843, 7.773], [8.917, 5.226, 5.722], [2.899, 2.013, 9.988], [7.952, 6.83, 9.845], [3.354, 1.25, 6.911], [6.888, 8.104, 7.756], [-0.346, 6.236, 13.052], [7.098, 3.296, 6.139], [4.581, 2.198, 6.4], [8.854, 0.055, 7.566], [5.01, 1.324, 13.092], [0.929, 8.562, 13.59], [1.863, 7.658, 7.857], [5.177, 9.639, 11.37], [5.505, 7.139, 10.336], [4.939, 0.757, 11.581], [8.114, 7.74, 5.487], [8.064, 1.383, 22.394], [5.678, 2.816, 14.246], [7.912, 7.276, 16.573], [5.255, 1.38, 22.444], [8.065, 4.885, 22.392], [1.623, 2.971, 16.763], [0.325, 3.132, 20.633], [2.82, 8.381, 22.395], [4.277, 7.652, 18.219], [6.985, 2.755, 16.293], [7.961, 10.072, 18.137], [9.359, 10.13, 22.021], [5.825, 9.783, 17.195], [5.794, 7.801, 17.051], [2.815, 1.388, 22.39], [7.257, 4.915, 18.704], [6.692, 1.382, 20.921], [4.364, 1.9, 18.278], [2.856, 6.631, 20.436], [1.484, 1.576, 18.845], [8.071, 8.384, 22.395], [4.854, 6.222, 15.704], [4.316, 3.527, 15.633], [2.812, 4.885, 22.396], [5.254, 4.881, 22.446], [2.85, 3.139, 20.435], [8.718, 6.901, 18.438], [4.109, 6.632, 22.021], [6.211, 6.091, 13.963], [1.444, 4.883, 20.919], [8.583, 3.284, 15.14], [0.561, 4.726, 16.819], [2.574, 6.676, 18.185], [5.575, 3.132, 20.632], [9.362, 6.632, 22.017], [6.874, 8.176, 18.777], [-0.577, 1.788, 15.37], [9.037, 1.293, 18.213], [3.08, 10.199, 17.435], [8.101, 3.131, 20.438], [0.218, 1.514, 17.201], [2.851, 3.073, 18.376], [6.692, 4.882, 20.921], [7.643, 3.013, 18.191], [8.104, 10.13, 20.437], [0.005, 4.883, 22.442], [9.334, 8.713, 18.558], [4.588, 10.547, 18.585], [0.005, 1.381, 22.448], [5.261, 8.384, 22.447], [5.578, 10.131, 20.629], [4.104, 3.132, 22.019], [2.104, 5.363, 13.491], [2.421, 5.528, 16.212], [5.58, 6.633, 20.634], [4.112, 10.13, 22.019], [0.328, 10.132, 20.633], [2.855, 10.129, 20.438], [7.553, 2.558, 13.668], [8.105, 6.634, 20.435], [4.039, 4.863, 17.914], [1.447, 8.383, 20.921], [1.441, 1.383, 20.922], [6.655, 1.176, 18.852], [1.598, 4.822, 18.764], [0.331, 6.634, 20.627], [9.78, 8.116, 11.436], [9.355, 3.131, 22.021], [5.19, 4.476, 13.244], [6.697, 8.382, 20.922], [0.012, 8.381, 22.444], [-0.068, 6.38, 17.611], [-0.266, 0.01, 14.138], [-1.113, 3.637, 17.227], [2.662, 7.418, 14.365], [6.422, 8.083, 14.87], [10.035, 6.041, 10.712], [1.599, 8.426, 18.79], [5.883, 1.804, 10.638], [3.382, 5.197, 11.719]]}, "run_times": ["melt and quench of 2 cells with the learned potential PET-MAD, 64 runs (152 atoms): 1,801 to 5,402 s each on 4 vCPUs (AMD EPYC, Intel Xeon).", "r²SCAN relaxation, 128 runs (152 atoms): 85 to 883 s each on 16 vCPUs (AMD EPYC, Intel Xeon).", "HSE06 single point, 4 runs (152 atoms): 352 to 643 s each on 16 vCPUs (AMD EPYC, Intel Xeon)."]}